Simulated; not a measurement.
{"formula": "Ni15Sb4As", "space_group": "P4/mmm", "property": "Bader charges", "method": {"name": "r²SCAN, with Bader's analysis of the density", "program": "our DFT code", "known_error": "In our tests on over 100 crystals, our DFT code's and VASP's mean charges of an element differed by 0.01 e in the median, and by about 0.3 e at most, in perchlorates, where our DFT code's match a calculation with all the electrons."}, "notes": ["Sites are numbered by element in the order of the structure's list, and are given only where an element's atoms differ by 0.05 e or more.", "A Bader charge is not an oxidation state: in a salt it's usually smaller, and in an alloy it also counts how the atoms share the space.", "Our own script averages the atoms' charges, and gives any maximum of the density on a bond between two like atoms of a non-metal or metalloid to those atoms.", "Electrons between the atoms, as in an electride, count as an atom's unless the density has a maximum there.", "The values leave out spin–orbit coupling."], "caution": "The crystal's structure or ground state is in some doubt; see the notes after the results.", "structure": {"cell": {"a": 3.672, "c": 18.274}, "sites": [["Ni", "1a", 0, 0, 0], ["Ni", "2e", 0, 0.5, 0.5], ["Ni", "2g", 0, 0, 0.194], ["Ni", "2g", 0, 0, 0.3982], ["Ni", "4i", 0, 0.5, 0.0927], ["Ni", "4i", 0, 0.5, 0.2967], ["Sb", "2h", 0.5, 0.5, 0.1953], ["Sb", "2h", 0.5, 0.5, 0.3984], ["As", "1c", 0.5, 0.5, 0]], "relaxed_in": "r²SCAN", "starting_structure": "a calculated one from the Alexandria database"}, "values": {"mean_charges_e": {"Ni": -0.07, "Sb": 0.31, "As": -0.2}, "charges_of_unlike_sites_e": {"Ni1": 0.05, "Ni2": -0.1, "Ni3": -0.1, "Ni4": -0.11, "Ni5": -0.02, "Ni6": -0.1}, "mean_basin_volumes_Å3": {"Ni": 11.1, "Sb": 16.2, "As": 14.3}}, "ground_state": {"method": "r²SCAN", "program": "our DFT code", "energy_above_hull_meV_per_atom": 52, "magnetic_order": "ferromagnetic", "kind_of_order_is_decided_in_this_method": false}, "notes_on_the_results": {"notes": ["The remaining notes are on the crystal's structure and ground state.", "The magnetic order is undecided, since the lowest states are too close to rank with confidence. DFT often gives a metal weak moments that the real one lacks, so this one's may not be real."]}, "run_times": {"this_property": ["Our DFT code, r²SCAN single point with Bader charges (20 atoms, 900 k-points, spin-polarised): 10 min on 16 vCPUs (Intel Xeon)."]}}